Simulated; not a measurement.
{"formula": "ZnMn4S8", "space_group": "F-43m", "property": "a calculation that gave no result", "of": {"calculation": "magnetocrystalline anisotropy", "settings": {"functional": "r2SCAN", "self-consistent": false}}, "method": {"name": "magnetocrystalline anisotropy, for the crystal as relaxed in r²SCAN", "program": "dft"}, "notes": ["The remaining notes are on the crystal's structure and ground state.", "Without a U, r²SCAN can turn an insulating sulfide or selenide with moments into a metal, as r²SCAN did GaV₄S₈ in our tests, though most such metals had no gap in HSE06 either.", "r²SCAN can give a metal moments that are too large, or that the real one lacks, and can choose the wrong order."], "caution": "The crystal's structure or ground state is in some doubt; see the notes after the results.", "structure": {"cell": {"a": 9.895}, "sites": [["Zn", "4a", 0, 0, 0], ["Mn", "16e", 0.381, 0.381, 0.381], ["S", "16e", 0.1348, 0.1348, 0.1348], ["S", "16e", 0.619, 0.619, 0.619]], "relaxed_in": "r²SCAN", "starting_structure": "a calculated one from the Alexandria database"}, "ground_state": {"method": "r²SCAN", "program": "dft", "energy_above_hull_meV_per_atom": 32, "magnetic_order": "ferromagnetic"}, "notes_on_the_results": {"notes": ["It gave no orbital moments. Spin–orbit coupling is added to the collinear state by second variation. In r²SCAN the spin moments within atomic spheres are Mn 3.45, S1 −0.06, S2 −0.13 μB. The net spin moment gives μ₀M = 0.67 T. The crystal and its order are cubic, so to second order in the coupling no direction is favoured. The fourth-order constant that is left isn't calculated. In a metal it is usually some hundredths of a MJ/m³, but can be much more where an atom has a large orbital moment. Orbital moments within atomic spheres are all under 0.002 μB. The finest k-mesh has 216 points, with 137 empty bands and a smearing of 0.1 eV.", "The remaining notes are on the crystal's structure and ground state.", "Learned potentials relaxed some other structures of this formula and put them higher, and DFT didn't calculate them, so one may still be lower."]}, "run_times": {"this_calculation": ["r²SCAN single point with force-theorem magnetic anisotropy (13 atoms, 6×6×6 k-mesh, spin-polarised): 1.8 min on 4 vCPUs (AMD EPYC)."]}}